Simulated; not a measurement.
{"formula": "ZnSc2Se4", "space_group": "Fd-3m", "property": "Seebeck coefficient against doping and temperature", "of": {"carriers": "holes"}, "method": {"name": "Boltzmann equation at a constant relaxation time, on r²SCAN's bands with spin–orbit coupling", "program": "The DFT code and BoltzTraP2 26.3.1", "known_error": "In our tests on 18 doped crystals with gaps under 1 eV in r²SCAN, it missed 76 measured coefficients by 24 μV/K in the median, and nine in ten by under 100."}, "notes": ["BoltzTraP2 interpolated the bands from 27 k-points that symmetry leaves distinct, and misses further points near the edges by about 1 meV.", "The undoped values hang on the gap, and the coefficient above all on the assumption that electrons and holes have the same relaxation time. At 300 K they hold only for a perfect crystal, since a real one's defects can outnumber so few carriers.", "Each mass is that of one parabolic band with as many holes and the same conductivity or Seebeck coefficient. Those are of the holes alone, and count the undoped crystal's own among them.", "While one sign of carrier conducts, the coefficient depends on how the relaxation time changes with energy, and not on its length. The second set of values has scattering in proportion to the density of states, which in doped crystals missed measurements by more, nearly always falling short, and sometimes had the wrong sign.", "The highest power factor is sought among the dopings of 10¹⁷ to 10²¹ per cm³ that give the coefficient the carriers' own sign, and leave the Fermi level within 0.5 eV of the gap.", "Doping only moves the Fermi level in the static crystal's bands, which is crude at 10²¹ per cm³. Phonon drag and polarons are left out, and whether the crystal can be so doped or so heated isn't calculated."], "caution": "Some of these results are doubtful; see the notes after them.", "values": {"net_doping_per_cm3": [1e+18, 1e+19, 1e+20, 1e+21], "seebeck_coefficient_microvolt_per_K": {"300 K": [472, 277, 110, 32], "600 K": [206, 362, 185, 67], "900 K": [-38, 238, 238, 98]}, "seebeck_coefficient_with_scattering_by_density_of_states_microvolt_per_K": {"300 K": [415, 224, 70, 5], "600 K": [-220, 266, 129, 15], "900 K": [-227, -102, 158, 33]}, "conductivity_over_relaxation_time_1e18_per_ohm_m_s": {"300 K": [0.048, 0.48, 4.5, 32], "600 K": [0.081, 0.44, 4.1, 31], "900 K": [0.47, 0.57, 3.8, 30]}, "undoped_seebeck_coefficient_microvolt_per_K": {"300 K": -238, "600 K": -117, "900 K": -76}, "undoped_seebeck_coefficient_with_scattering_by_density_of_states_microvolt_per_K": {"300 K": -603, "600 K": -324, "900 K": -230}, "undoped_conductivity_over_relaxation_time_1e18_per_ohm_m_s": {"300 K": 0.00076, "600 K": 0.081, "900 K": 0.49}, "undoped_carriers_of_each_sign_per_cm3": {"300 K": 4700000000000000.0, "600 K": 5.9e+17, "900 K": 4e+18}, "fermi_level_below_the_valence_band_top_eV": {"300 K": [-0.08, -0.01, 0.08, 0.34], "600 K": [-0.2, -0.09, 0.05, 0.32], "900 K": [-0.25, -0.18, 0.0, 0.3]}, "conductivity_mass_in_electron_masses": {"300 K": [0.59, 0.59, 0.63, 0.88], "600 K": [0.65, 0.65, 0.68, 0.9], "900 K": [0.72, 0.72, 0.74, 0.94]}, "seebeck_mass_in_electron_masses": {"300 K": [0.84, 0.85, 0.87, 1.1], "600 K": [0.89, 0.89, 0.91, 1.1], "900 K": [0.95, 0.95, 0.97, 1.2]}, "highest_power_factor_over_relaxation_time_1e10_W_per_m_K2_s": {"300 K": 5.5, "600 K": 15, "900 K": 29}, "doping_at_that_power_factor_per_cm3": {"300 K": 7e+19, "600 K": 2e+20, "900 K": 7e+20}, "seebeck_coefficient_at_that_power_factor_microvolt_per_K": {"300 K": 136, "600 K": 132, "900 K": 113}, "gap_of_these_bands_eV": 0.38}, "structure": {"origin_choice": 2, "cell": {"a": 10.999}, "sites": [["Zn", "8a", 0.125, 0.125, 0.125], ["Sc", "16d", 0.5, 0.5, 0.5], ["Se", "32e", 0.2545, 0.2545, 0.2545]], "relaxed_in": "r²SCAN", "starting_structure": "a calculated one from the Materials Project"}, "ground_state": {"method": "r²SCAN", "program": "dft", "energy_above_hull_meV_per_atom": 14, "magnetic_order": "none"}, "notes_on_the_results": {"notes": ["The undoped crystal's own electrons and holes change the coefficient by 10 μV/K or more up to 10¹⁸ per cm³ at 600 K and up to 10¹⁹ at 900 K, and the second set's often at heavier doping and lower temperature too. Those values, of which some even have their sign reversed, hang on the gap, and on giving electrons and holes the same relaxation time. r²SCAN usually makes a gap too narrow. HSE06 gives these bands a gap of 0.85 eV.", "The bands have a gap of 0.38 eV, against a gap of 0.52 eV without spin–orbit coupling.", "Within 0.3 eV of their top, the valence bands have maxima at Γ (one valley, shared by 2 bands).", "The remaining notes are on the crystal's structure and ground state.", "At its size, the gap in r²SCAN is typically 20 to 40% too narrow, by our tests, and can be under half the real one."]}, "run_times": {"this_property": ["r²SCAN+SOC single point with band energies, 3 runs (14 atoms, 4×4×4 k-mesh): from 40 s (bands at 10 k-points) to 71 s (bands at 31 k-points) on 4 vCPUs, summing to 2.7 min.", "BoltzTraP2, band interpolation and Boltzmann transport (14 atoms, 7 bands, 27 irreducible k-points): 3 s on 4 vCPUs (Intel Xeon).", "BoltzTraP2, band interpolation and search for valleys (14 atoms, 7 bands, 27 irreducible k-points): 2 s on 4 vCPUs (AMD EPYC).", "Together these used 11 vCPU-minutes."]}}